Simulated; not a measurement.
{"formula": "V2Mo2O11", "space_group": "R-3m", "property": "quasiparticle band gap", "method": {"name": "G₀W₀ from r²SCAN with the DFT code's correction for the incomplete basis, without phonons or spin–orbit coupling, but for the values that name the coupling", "program": "The DFT code, with the basis correction from", "known_error": "In our tests on 28 compounds of Ti, V or Cr, G₀W₀ from r²SCAN with the basis correction and the self-energy's diagonal alone missed 9 measured band gaps by 0.3 eV on average (by 6% in the median) and by 0.9 at worst, and was too wide in 7 and too narrow in 2. It lay from 0.27 eV below to 2.61 eV above the 19 measured optical gaps, which excitons can lower, and differed from them by 32% in the median. Spin–orbit coupling was included in 24 of those tests."}, "notes": ["For the gap with spin–orbit coupling, each band edge is moved as the coupling moves it in r²SCAN.", "Coordinates of k are in the reciprocal axes of the conventional cell."], "caution": "Some of these results are doubtful; see the notes after them.", "values": {"band_gap_eV": 1.41, "gap_type": "direct, or nearly so", "valence_top_at": "Γ", "conduction_bottom_at": "Γ", "least_direct_gap_eV": 1.41, "numerical_error_eV": 0.25, "quasiparticle_weight_at_valence_top": 0.67, "quasiparticle_weight_at_conduction_bottom": 0.69, "gap_between_the_same_states_in_r²SCAN_eV": 0.96, "gap_between_the_same_states_with_bare_exchange_eV": null, "band_gap_with_spin_orbit_eV": 1.39, "least_direct_gap_with_spin_orbit_eV": 1.39}, "structure": {"cell": {"a": 5.393, "c": 24.456}, "sites": [["V", "6c", 0, 0, 0.1304], ["Mo", "6c", 0, 0, 0.387], ["O", "6c", 0, 0, 0.317], ["O", "9d", 0.5, 0, 0.5], ["O", "18h", 0.1559, 0.8441, 0.0795]], "relaxed_in": "r²SCAN+rVV10", "starting_structure": "a calculated one from the Open Quantum Materials Database"}, "ground_state": {"method": "r²SCAN+rVV10", "program": "dft", "energy_above_hull_meV_per_atom": 117, "band_gap_eV": 0.95, "magnetic_order": "none"}, "notes_on_the_results": {"notes": ["G₀W₀ starts from r²SCAN without rVV10, whose gap on this structure is 0.96 eV.", "Other k-points, in another valley or along a flat band, lie so near an edge in energy that whether the gap is direct is too close to tell. Taken at face value, the valence band is about as high at the zone-boundary point k = (0, 0, 1.5) as at Γ.", "On 64 k-points, with the screening and the empty bands cut off at 100 eV, G₀W₀'s gap is an unconverged 1.65 eV between the final edge states. Extrapolating the mesh, from 32 and 64 points, changes that by +0.01 eV. The DFT code's own correction for the incomplete basis, taken from two further runs on that finer mesh, one without it and one with it and with the program's own choice of bands and screening cutoff, changes it by −0.26 eV. An edge lies between the mesh's points, where the correction is interpolated. The numerical error is about ±0.25 eV, mostly from the basis. The basis's share of that error isn't measured for this crystal, but is taken as 40% of the correction, and at least 0.25 eV.", "An edge lies at a k-point that only the coarser mesh has, so the gap with bare exchange isn't given.", "The compact d levels of V converge very slowly with the basis in GW, so where they form a band edge, the gap rests on the DFT code's correction for that basis, and may be off by a few tenths of an eV. Its accuracy isn't established for V, where the error may be larger.", "Spin–orbit coupling changes r²SCAN's gap by under 0.02 eV.", "As is usual, this G₀W₀ takes only the self-energy's diagonal, and linearises the quasiparticle equation. The weights Z are from the runs without the basis correction.", "The DFT code gives the quasiparticle levels and their correction for the basis, and our own scripts extrapolate them in k-points and interpolate them onto a denser mesh of k-points."]}, "run_times": {"this_property": ["G₀W₀@r²SCAN quasiparticle energies with their ground state (15 atoms, 32 k-points, 526 bands, 100 eV screening cutoff): 29 s on 4 vCPUs (AMD EPYC).", "G₀W₀@r²SCAN quasiparticle energies with their ground state (15 atoms, 64 k-points, 526 bands, 100 eV screening cutoff): 14 s on 16 vCPUs (AMD EPYC).", "r²SCAN+rVV10 single point with band energies (15 atoms, 108 k-points, bands at 10 k-points): 11 s on 4 vCPUs (Intel Xeon Platinum 8259CL).", "G₀W₀@r²SCAN quasiparticle energies without the basis correction, with their ground state (15 atoms, 64 k-points, 526 bands, 100 eV screening cutoff): 2.0 min on 4 vCPUs (Intel Xeon).", "G₀W₀@r²SCAN quasiparticle energies with the basis correction, with their ground state (15 atoms, 64 k-points, 335 bands, 100 eV screening cutoff): 2.0 min on 4 vCPUs (Intel Xeon).", "r²SCAN single point, 2 runs (15 atoms): 6 s (49 k-points) and 24 s (196 k-points) on 4 vCPUs.", "r²SCAN single point with band energies (15 atoms, 108 k-points, bands at 90 k-points): 7 s on 16 vCPUs (AMD EPYC).", "r²SCAN single point with band energies (15 atoms, 108 k-points, bands at 26 k-points): 6 s on 4 vCPUs (AMD EPYC 9R45).", "r²SCAN+SOC single point with band energies (15 atoms, 108 k-points, with a search for the band edges over many further k-points): 12 s on 16 vCPUs (AMD EPYC).", "Together these used 30 vCPU-minutes."]}}